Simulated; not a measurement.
{"formula": "BiCdS2Br", "space_group": "C2/m", "property": "self-trapping of a carrier as a small polaron", "of": {"carrier": "electron"}, "method": {"name": "r²SCAN supercell at one k-point, searched from several distortions in PBEsol, with the carrier's self-interaction avoided by taking its energy from an orbital of the distorted, neutral cell and its forces from a run with a twentieth of it", "program": "VASP 6.6.1, with our DFT code for the permittivities", "known_error": "In 34 cases in oxides and halides, of which only three were free holes, it agreed with measurement on whether a carrier traps itself."}, "notes": ["A starting distortion around a single atom was calculated for Bi and Cd, and for no other element.", "Only a few of the crystal's bonds and sites were distorted, so a trap elsewhere isn't ruled out.", "The values leave out spin–orbit coupling.", "The remaining notes are on the crystal's structure and ground state.", "Without spin–orbit coupling, the gap in r²SCAN of a compound of Pb, Bi or Po can be far wider than the real one, as it is in PbTe and Bi₂Te₃.", "With spin–orbit coupling a gap in r²SCAN is usually too narrow, so it needn't be nearer the real one than the gap without."], "values": {"trapping_energy_eV": 0.0}, "structure": {"cell": {"a": 13.073, "b": 4.03, "c": 9.656, "beta": 91.58}, "sites": [["Bi", "4i", 0.283, 0, 0.1941], ["Cd", "2a", 0, 0, 0], ["Cd", "2c", 0, 0, 0.5], ["S", "4i", 0.0812, 0, 0.7564], ["S", "4i", 0.3563, 0, 0.9464], ["Br", "4i", 0.3625, 0, 0.57]], "relaxed_in": "r²SCAN", "starting_structure": "a measured one from the Crystallography Open Database"}, "ground_state": {"method": "r²SCAN", "program": "our DFT code", "energy_above_hull_meV_per_atom": 0, "magnetic_order": "none"}, "notes_on_the_results": {"notes": ["The supercell has 50 atoms, and its images lie 9.7 Å apart. In that cell, at one mean-value k-point, away from Γ, VASP relaxed five starting distortions with PBEsol, in which none bound the electron, and then the likeliest of them with r²SCAN. In r²SCAN, at that k-point, the undistorted cell's lowest empty orbital is 63% on Bi, 24% on S and 8% on Cd, counting only what lies within spheres about the atoms, which would miss much of it if it is s-like.", "No self-trapped electron was found. From the likeliest starting structure it spread too far to count as localised in both functionals, even when the forces that it exerts on the atoms were artificially increased. So the trapping energy is given as 0. A large polaron, wider than the cell, isn't ruled out."]}, "run_times": {"this_property": ["Our DFT code, r²SCAN single point, 2 runs (10 atoms): 8 s (40 k-points) and 15 s (162 k-points) on 4 vCPUs (AMD EPYC).", "Our DFT code, r²SCAN DFPT Γ-point phonons, permittivity and Born charges with their ground state (10 atoms, 60 k-points, further k-points of its own for the field's response): 53 s on 16 vCPUs (AMD EPYC).", "pydefect, finite-size charge corrections: 3 s on 4 vCPUs (AMD EPYC)."]}}